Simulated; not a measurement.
{"material": "Hg₀.₅Cd₀.₅Se/AlSb on InAs(110)", "family": "junctions between semiconductors of different families", "design": {"substrate": "InAs", "face": "110", "first": "Hg0.5Cd0.5Se", "second": "AlSb"}, "junction": "Hg₀.₅Cd₀.₅Se/AlSb on InAs(110)", "substrate": "InAs", "face": "110", "method": "VASP. Each layer is strained to the substrate's lattice and relaxed in r²SCAN+rVV10. Its band edges are HSE06's, plus the shift that spin–orbit coupling gives the valence edge in r²SCAN. A superlattice of the two, relaxed in r²SCAN, lines them up. An alloy's conduction edge is the centre of its lowest unfolded valley. Its valence edge comes from the centre of its cell's three top levels, split again by the standard three-band formula, with its parents' calculated splitting under this strain and the cell's own strength of spin–orbit coupling.", "check_against_measurements": {"summary": "Against 14 measured junctions between families, the barrier for holes missed by 0.38 eV on average and by up to 0.75. Ten have germanium or its tin alloy as one side, six of them from one laboratory, and all ten steps came out too large in size. Only two join a III–V to a II–VI, and both came out about 0.2 eV too small. The other two, with silicon and copper chloride, came out 0.6 eV too small, and silicon-rich layers were left out of these rules after that was seen. Ten were measured on (001), where the offset depends on the interface's make-up, and all were calculated on (110). Barriers for electrons missed by 0.34 on average, their changes were no better than predicting none, and the gaps weren't scored.", "properties": {"barrier for holes": {"bar": "missed, with values 0.38 eV off on average against a bar of 0.34, though its error in a change is 0.17 where predicting no change has 0.49", "least_change_taken_as_resolved": "0.65 eV"}}, "failed": {"barrier for electrons": "an error in a change of 0.34 eV, against a bar of 0.17 and 0.33 for predicting no change"}}, "limits": "The atoms are at rest and the interfaces abrupt. Each layer is taken as coherent and uniform, whether or not it could be grown so. This method's gaps are mostly too small, by up to about 0.3 eV in cubic III–V compounds, 0.5 in cubic II–VI ones and 0.9 in ZnO, so it can close a narrow gap that is really open. Real interfaces between families mix and dope each other, which is left out. Against the centre of the top levels in cells of 256 atoms, in r²SCAN without spin–orbit coupling, an alloy's valence edge was mostly within 0.04 eV, but up to 0.12 too low in alloys of very unlike anions, whose highest, partly localised level lay up to 0.18 above it. The small cell also mixes the valleys, so the conduction edge can lie 0.3 eV above the cell's lowest level, and is then uncertain by about 0.1.", "definition": "A barrier is the step in energy that a carrier meets in passing from the first layer into the second, as the mean of the superlattice's two interfaces. For electrons it is the second layer's conduction edge less the first's, and for holes the first layer's valence edge less the second's.", "barriers_eV": {"HSE06": {"electrons": 1.616, "holes": -0.667}, "HSE06 with spin–orbit coupling": {"electrons": 1.616, "holes": -0.767}}, "alignment_as_calculated": "of type III (a broken gap), with electrons in the first layer and holes in the second, whose edges overlap by 0.25 eV (within the method's error of touching)", "first_layer": {"material": "Hg0.5Cd0.5Se", "cell": "one special quasirandom structure of 32 atoms", "unstrained_a_by_Vegards_law_A": 6.139, "mean_strain_in_plane_percent": -0.86, "strain_along_growth_axis_percent": 0.92, "mean_tensile_stress_in_plane_GPa": -0.6, "mean_bond_lengths_A": {"Cd–Se": 2.64, "Hg–Se": 2.662}, "band_gap_eV": {"HSE06": 0.601, "HSE06 with spin–orbit coupling": 0.513}, "HSE06_valleys_above_conduction_edge_eV": {"Γ": [0.0], "L": [1.94, 1.94, 1.82, 1.82], "X": [3.15, 3.14, 3.08], "Δ": [3.21, 3.21, 3.12]}, "splitting_of_top_two_valence_bands_from_its_parents_under_this_strain_eV": 0.043, "small_cells_own_highest_level_above_the_valence_edge_eV": -0.003, "structure_before_relaxing": {"cell_A": [[8.607, 0.0, 0.0], [0.0, 12.172, 0.0], [0.0, 0.0, 8.727]], "symbols": ["Hg", "Se", "Hg", "Se", "Cd", "Se", "Hg", "Se", "Hg", "Se", "Hg", "Se", "Hg", "Se", "Cd", "Se", "Cd", "Se", "Hg", "Se", "Cd", "Se", "Cd", "Se", "Hg", "Se", "Cd", "Se", "Cd", "Se", "Cd", "Se"], "positions_A": [[0.0, 0.0, 1.091], [0.0, 1.522, 3.273], [2.152, 3.043, 3.273], [2.152, 4.564, 1.091], [0.0, 0.0, 5.454], [0.0, 1.522, 7.636], [2.152, 3.043, 7.636], [2.152, 4.564, 5.454], [0.0, 6.086, 1.091], [0.0, 7.608, 3.273], [2.152, 9.129, 3.273], [2.152, 10.65, 1.091], [0.0, 6.086, 5.454], [0.0, 7.608, 7.636], [2.152, 9.129, 7.636], [2.152, 10.65, 5.454], [4.303, 0.0, 1.091], [4.303, 1.522, 3.273], [6.455, 3.043, 3.273], [6.455, 4.564, 1.091], [4.303, 0.0, 5.454], [4.303, 1.522, 7.636], [6.455, 3.043, 7.636], [6.455, 4.564, 5.454], [4.303, 6.086, 1.091], [4.303, 7.608, 3.273], [6.455, 9.129, 3.273], [6.455, 10.65, 1.091], [4.303, 6.086, 5.454], [4.303, 7.608, 7.636], [6.455, 9.129, 7.636], [6.455, 10.65, 5.454]]}, "structure_after_relaxing": {"cell_A": [[8.607, 0.0, 0.0], [0.0, 12.172, 0.0], [0.0, 0.0, 8.762]], "symbols": ["Hg", "Se", "Hg", "Se", "Cd", "Se", "Hg", "Se", "Hg", "Se", "Hg", "Se", "Hg", "Se", "Cd", "Se", "Cd", "Se", "Hg", "Se", "Cd", "Se", "Cd", "Se", "Hg", "Se", "Cd", "Se", "Cd", "Se", "Cd", "Se"], "positions_A": [[-0.007, -0.002, 1.086], [0.0, 1.488, 3.294], [2.153, 3.048, 3.289], [2.152, 4.552, 1.095], [-0.003, 0.001, 5.479], [-0.014, 1.508, 7.65], [2.158, 3.046, 7.661], [2.161, 4.567, 5.474], [-0.003, 6.108, 1.093], [-0.011, 7.616, 3.286], [2.161, 9.15, 3.294], [2.168, 10.638, 1.082], [-0.007, 6.106, 5.481], [-0.002, 7.629, 7.668], [2.156, 9.142, 7.665], [2.154, 10.655, 5.497], [4.305, 0.014, 1.091], [4.301, 1.476, 3.288], [6.451, 3.046, 3.294], [6.458, 4.538, 1.088], [4.309, 0.005, 5.483], [4.324, 1.495, 7.667], [6.455, 3.054, 7.665], [6.439, 4.552, 5.491], [4.309, 6.106, 1.089], [4.322, 7.597, 3.297], [6.452, 9.155, 3.289], [6.432, 10.621, 1.093], [4.305, 6.104, 5.476], [4.303, 7.61, 7.647], [6.448, 9.147, 7.661], [6.456, 10.638, 5.476]]}}, "second_layer": {"material": "AlSb", "cell": "four atoms", "unstrained_a_by_Vegards_law_A": 6.165, "mean_strain_in_plane_percent": -1.28, "strain_along_growth_axis_percent": 0.83, "mean_tensile_stress_in_plane_GPa": -1.6, "mean_bond_lengths_A": {"Al–Sb": 2.654}, "band_gap_eV": {"HSE06": 1.551, "HSE06 with spin–orbit coupling": 1.362}, "HSE06_valleys_above_conduction_edge_eV": {"X": [0.13, 0.13, 0.0], "Δ": [0.12, 0.12, 0.01], "L": [0.44, 0.44, 0.24, 0.24], "Γ": [0.73]}, "r2SCAN_splitting_of_top_two_valence_bands_eV": 0.107, "structure_before_relaxing": {"cell_A": [[4.303, 0.0, 0.0], [0.0, 6.086, 0.0], [0.0, 0.0, 4.393]], "symbols": ["Al", "Sb", "Al", "Sb"], "positions_A": [[0.0, 0.0, 1.098], [0.0, 1.522, 3.295], [2.152, 3.043, 3.295], [2.152, 4.564, 1.098]]}, "structure_after_relaxing": {"cell_A": [[4.303, 0.0, 0.0], [0.0, 6.086, 0.0], [0.0, 0.0, 4.396]], "symbols": ["Al", "Sb", "Al", "Sb"], "positions_A": [[-0.0, 0.01, 1.099], [0.0, 1.511, 3.297], [2.152, 3.053, 3.297], [2.152, 4.554, 1.099]]}}, "superlattice_before_relaxing": {"cell_A": [[8.607, 0.0, 0.0], [0.0, 12.172, 0.0], [0.0, 0.0, 35.106]], "symbols": ["Hg", "Se", "Hg", "Se", "Cd", "Se", "Hg", "Se", "Hg", "Se", "Hg", "Se", "Hg", "Se", "Cd", "Se", "Cd", "Se", "Hg", "Se", "Cd", "Se", "Cd", "Se", "Hg", "Se", "Cd", "Se", "Cd", "Se", "Cd", "Se", "Hg", "Se", "Hg", "Se", "Cd", "Se", "Hg", "Se", "Hg", "Se", "Hg", "Se", "Hg", "Se", "Cd", "Se", "Cd", "Se", "Hg", "Se", "Cd", "Se", "Cd", "Se", "Hg", "Se", "Cd", "Se", "Cd", "Se", "Cd", "Se", "Al", "Sb", "Al", "Sb", "Al", "Sb", "Al", "Sb", "Al", "Sb", "Al", "Sb", "Al", "Sb", "Al", "Sb", "Al", "Sb", "Al", "Sb", "Al", "Sb", "Al", "Sb", "Al", "Sb", "Al", "Sb", "Al", "Sb", "Al", "Sb", "Al", "Sb", "Al", "Sb", "Al", "Sb", "Al", "Sb", "Al", "Sb", "Al", "Sb", "Al", "Sb", "Al", "Sb", "Al", "Sb", "Al", "Sb", "Al", "Sb", "Al", "Sb", "Al", "Sb", "Al", "Sb", "Al", "Sb", "Al", "Sb"], "positions_A": [[8.6, 12.17, 1.086], [0.0, 1.488, 3.294], [2.153, 3.048, 3.289], [2.152, 4.552, 1.095], [8.604, 0.001, 5.479], [8.593, 1.508, 7.65], [2.158, 3.046, 7.661], [2.161, 4.567, 5.474], [8.604, 6.108, 1.093], [8.596, 7.616, 3.286], [2.161, 9.15, 3.294], [2.168, 10.638, 1.082], [8.6, 6.106, 5.481], [8.605, 7.629, 7.668], [2.156, 9.142, 7.665], [2.154, 10.655, 5.497], [4.305, 0.014, 1.091], [4.301, 1.476, 3.288], [6.451, 3.046, 3.294], [6.458, 4.538, 1.088], [4.309, 0.005, 5.483], [4.324, 1.495, 7.667], [6.455, 3.054, 7.665], [6.439, 4.552, 5.491], [4.309, 6.106, 1.089], [4.322, 7.597, 3.297], [6.452, 9.155, 3.289], [6.432, 10.621, 1.093], [4.305, 6.104, 5.476], [4.303, 7.61, 7.647], [6.448, 9.147, 7.661], [6.456, 10.638, 5.476], [8.6, 12.17, 9.847], [0.0, 1.488, 12.056], [2.153, 3.048, 12.05], [2.152, 4.552, 9.856], [8.604, 0.001, 14.24], [8.593, 1.508, 16.412], [2.158, 3.046, 16.422], [2.161, 4.567, 14.236], [8.604, 6.108, 9.855], [8.596, 7.616, 12.048], [2.161, 9.15, 12.055], [2.168, 10.638, 9.843], [8.6, 6.106, 14.242], [8.605, 7.629, 16.43], [2.156, 9.142, 16.426], [2.154, 10.655, 14.259], [4.305, 0.014, 9.852], [4.301, 1.476, 12.05], [6.451, 3.046, 12.055], [6.458, 4.538, 9.85], [4.309, 0.005, 14.245], [4.324, 1.495, 16.428], [6.455, 3.054, 16.427], [6.439, 4.552, 14.252], [4.309, 6.106, 9.85], [4.322, 7.597, 12.059], [6.452, 9.155, 12.051], [6.432, 10.621, 9.854], [4.305, 6.104, 14.238], [4.303, 7.61, 16.409], [6.448, 9.147, 16.422], [6.456, 10.638, 14.238], [8.607, 0.01, 18.622], [8.607, 1.511, 20.82], [2.152, 3.053, 20.82], [2.152, 4.554, 18.622], [8.607, 0.01, 23.018], [8.607, 1.511, 25.216], [2.152, 3.053, 25.216], [2.152, 4.554, 23.018], [8.607, 0.01, 27.413], [8.607, 1.511, 29.611], [2.152, 3.053, 29.611], [2.152, 4.554, 27.413], [8.607, 0.01, 31.809], [8.607, 1.511, 34.007], [2.152, 3.053, 34.007], [2.152, 4.554, 31.809], [8.607, 6.096, 18.622], [8.607, 7.597, 20.82], [2.152, 9.139, 20.82], [2.152, 10.64, 18.622], [8.607, 6.096, 23.018], [8.607, 7.597, 25.216], [2.152, 9.139, 25.216], [2.152, 10.64, 23.018], [8.607, 6.096, 27.413], [8.607, 7.597, 29.611], [2.152, 9.139, 29.611], [2.152, 10.64, 27.413], [8.607, 6.096, 31.809], [8.607, 7.597, 34.007], [2.152, 9.139, 34.007], [2.152, 10.64, 31.809], [4.303, 0.01, 18.622], [4.303, 1.511, 20.82], [6.455, 3.053, 20.82], [6.455, 4.554, 18.622], [4.303, 0.01, 23.018], [4.303, 1.511, 25.216], [6.455, 3.053, 25.216], [6.455, 4.554, 23.018], [4.303, 0.01, 27.413], [4.303, 1.511, 29.611], [6.455, 3.053, 29.611], [6.455, 4.554, 27.413], [4.303, 0.01, 31.809], [4.303, 1.511, 34.007], [6.455, 3.053, 34.007], [6.455, 4.554, 31.809], [4.303, 6.096, 18.622], [4.303, 7.597, 20.82], [6.455, 9.139, 20.82], [6.455, 10.64, 18.622], [4.303, 6.096, 23.018], [4.303, 7.597, 25.216], [6.455, 9.139, 25.216], [6.455, 10.64, 23.018], [4.303, 6.096, 27.413], [4.303, 7.597, 29.611], [6.455, 9.139, 29.611], [6.455, 10.64, 27.413], [4.303, 6.096, 31.809], [4.303, 7.597, 34.007], [6.455, 9.139, 34.007], [6.455, 10.64, 31.809]]}, "superlattice_after_relaxing": {"cell_A": [[8.607, 0.0, 0.0], [0.0, 12.172, 0.0], [0.0, 0.0, 35.106]], "symbols": ["Hg", "Se", "Hg", "Se", "Cd", "Se", "Hg", "Se", "Hg", "Se", "Hg", "Se", "Hg", "Se", "Cd", "Se", "Cd", "Se", "Hg", "Se", "Cd", "Se", "Cd", "Se", "Hg", "Se", "Cd", "Se", "Cd", "Se", "Cd", "Se", "Hg", "Se", "Hg", "Se", "Cd", "Se", "Hg", "Se", "Hg", "Se", "Hg", "Se", "Hg", "Se", "Cd", "Se", "Cd", "Se", "Hg", "Se", "Cd", "Se", "Cd", "Se", "Hg", "Se", "Cd", "Se", "Cd", "Se", "Cd", "Se", "Al", "Sb", "Al", "Sb", "Al", "Sb", "Al", "Sb", "Al", "Sb", "Al", "Sb", "Al", "Sb", "Al", "Sb", "Al", "Sb", "Al", "Sb", "Al", "Sb", "Al", "Sb", "Al", "Sb", "Al", "Sb", "Al", "Sb", "Al", "Sb", "Al", "Sb", "Al", "Sb", "Al", "Sb", "Al", "Sb", "Al", "Sb", "Al", "Sb", "Al", "Sb", "Al", "Sb", "Al", "Sb", "Al", "Sb", "Al", "Sb", "Al", "Sb", "Al", "Sb", "Al", "Sb", "Al", "Sb", "Al", "Sb"], "positions_A": [[8.611, 12.243, 0.836], [0.001, 1.224, 3.289], [2.136, 2.789, 3.244], [2.152, 4.425, 1.081], [8.606, -0.237, 5.496], [8.598, 1.276, 7.667], [2.159, 2.835, 7.623], [2.156, 4.337, 5.431], [8.605, 6.11, 0.833], [8.587, 7.34, 3.259], [2.155, 8.839, 3.282], [2.133, 10.493, 1.088], [8.593, 5.887, 5.488], [8.605, 7.395, 7.684], [2.157, 8.914, 7.637], [2.155, 10.413, 5.456], [4.3, -0.098, 1.012], [4.301, 1.244, 3.305], [6.469, 2.783, 3.251], [6.456, 4.416, 1.083], [4.307, -0.226, 5.507], [4.322, 1.267, 7.689], [6.457, 2.827, 7.637], [6.442, 4.314, 5.452], [4.308, 6.119, 0.854], [4.334, 7.339, 3.282], [6.461, 8.893, 3.261], [6.472, 10.492, 1.085], [4.308, 5.868, 5.478], [4.303, 7.372, 7.658], [6.447, 8.92, 7.639], [6.454, 10.402, 5.444], [8.595, 11.962, 9.886], [0.0, 1.261, 12.105], [2.156, 2.829, 12.03], [2.151, 4.327, 9.844], [8.609, -0.232, 14.301], [8.626, 1.365, 16.464], [2.153, 3.106, 16.708], [2.172, 4.29, 14.263], [8.606, 5.899, 9.897], [8.6, 7.389, 12.103], [2.164, 8.938, 12.028], [2.163, 10.414, 9.825], [8.619, 5.808, 14.26], [8.605, 7.452, 16.466], [2.15, 9.062, 16.55], [2.152, 10.412, 14.26], [4.306, -0.208, 9.889], [4.301, 1.245, 12.097], [6.449, 2.822, 12.021], [6.459, 4.317, 9.832], [4.3, -0.23, 14.305], [4.288, 1.363, 16.469], [6.458, 2.943, 16.531], [6.432, 4.307, 14.247], [4.307, 5.894, 9.886], [4.32, 7.37, 12.107], [6.454, 8.929, 12.042], [6.434, 10.392, 9.845], [4.292, 5.847, 14.275], [4.303, 7.445, 16.459], [6.455, 9.071, 16.53], [6.454, 10.414, 14.237], [8.606, 0.158, 18.562], [8.6, 1.703, 20.756], [2.151, 3.229, 20.892], [2.15, 4.819, 18.775], [8.608, 0.212, 22.973], [8.607, 1.71, 25.182], [2.152, 3.251, 25.256], [2.152, 4.754, 23.064], [8.606, 0.21, 27.377], [8.606, 1.719, 29.568], [2.153, 3.258, 29.658], [2.151, 4.756, 27.451], [8.607, 0.206, 31.745], [8.607, 1.779, 33.872], [2.19, 3.231, 34.097], [2.158, 4.748, 31.879], [8.568, 6.275, 18.576], [8.601, 7.803, 20.776], [2.152, 9.343, 20.848], [2.152, 10.822, 18.662], [8.605, 6.295, 22.981], [8.607, 7.797, 25.185], [2.152, 9.34, 25.239], [2.152, 10.84, 23.044], [8.606, 6.297, 27.38], [8.606, 7.798, 29.575], [2.15, 9.343, 29.652], [2.15, 10.839, 27.442], [8.607, 6.279, 31.749], [8.608, 7.844, 33.882], [2.153, 9.345, 34.084], [2.158, 10.849, 31.862], [4.305, 0.158, 18.567], [4.31, 1.704, 20.761], [6.455, 3.259, 20.852], [6.456, 4.714, 18.645], [4.302, 0.213, 22.979], [4.302, 1.708, 25.191], [6.454, 3.25, 25.243], [6.455, 4.752, 23.047], [4.303, 0.209, 27.39], [4.303, 1.716, 29.584], [6.453, 3.259, 29.654], [6.455, 4.753, 27.442], [4.303, 0.236, 31.785], [4.303, 1.671, 34.002], [6.416, 3.23, 34.096], [6.448, 4.748, 31.877], [4.341, 6.27, 18.575], [4.309, 7.803, 20.771], [6.455, 9.355, 20.858], [6.455, 10.816, 18.658], [4.305, 6.295, 22.976], [4.303, 7.797, 25.182], [6.455, 9.339, 25.243], [6.455, 10.847, 23.053], [4.304, 6.296, 27.377], [4.303, 7.805, 29.565], [6.456, 9.344, 29.654], [6.456, 10.839, 27.445], [4.303, 6.292, 31.739], [4.302, 7.837, 33.888], [6.453, 9.339, 34.081], [6.448, 10.85, 31.865]]}, "run_times": ["r²SCAN+rVV10 relaxation of a strained layer in VASP, 2 runs (4 to 32 atoms): 101 to 1,927 s each on 16 vCPUs (AMD EPYC).", "r²SCAN and HSE06 levels of a strained layer in VASP, 2 runs (4 to 32 atoms): 68 to 2,183 s each on 16 vCPUs (AMD EPYC).", "r²SCAN levels of a strained layer, without and with spin–orbit coupling, in VASP, 2 runs (4 to 32 atoms): 26 to 1,219 s each on 16 vCPUs (AMD EPYC).", "r²SCAN relaxation of the superlattice in VASP (128 atoms): 3,287 s on 60 vCPUs (Intel Xeon)."]}